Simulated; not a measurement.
{"formula": "KCdClF2", "space_group": "P4/mmm", "property": "effective masses", "method": {"name": "r²SCAN without spin–orbit coupling or phonons, as the bare bands' conductivity masses, averaged over each edge's carriers at 300 K", "program": "The DFT code and BoltzTraP2 26.3.1", "known_error": "In our tests against HSE06 with spin–orbit coupling, r²SCAN's mean masses were 8% off for the electrons of 12 semiconductors and 13% off for the holes of nine, which were mostly too light."}, "notes": ["A carrier's mass is the harmonic mean over directions.", "The distance to the next band is the least at one k-point, among the states within 0.1 eV of the edge.", "The remaining notes are on the crystal's structure and ground state.", "The gap of a halide in r²SCAN is typically 25 to 35% too narrow, by our tests."], "structure": {"cell": {"a": 4.417, "c": 5.21}, "sites": [["K", "1a", 0, 0, 0], ["Cd", "1d", 0.5, 0.5, 0.5], ["Cl", "1c", 0.5, 0.5, 0], ["F", "2e", 0, 0.5, 0.5]], "relaxed_in": "r²SCAN", "starting_structure": "a calculated one from the Alexandria database"}, "values": {"electron_mass_mₑ": 0.41, "electron_masses_by_direction_mₑ": {"in the ab plane": 0.47, "along c": 0.33}, "electron_density_of_states_mass_mₑ": 0.41, "effective_density_of_conduction_states_at_300_K_per_cm3": 6.6e+18, "conduction_bottom_at": "Γ", "distance_to_the_next_conduction_band_eV": 3.65, "hole_mass_mₑ": 1.0, "hole_masses_by_direction_mₑ": {"in the ab plane": 0.86, "along c": 1.7}, "hole_density_of_states_mass_mₑ": 4.1, "effective_density_of_valence_states_at_300_K_per_cm3": 2.1e+20, "valence_top_at": "A", "distance_to_the_next_valence_band_eV": 0.0}, "ground_state": {"method": "r²SCAN", "program": "dft", "energy_above_hull_meV_per_atom": 77, "magnetic_order": "none"}, "run_times": {"this_property": ["r²SCAN single point with band energies, 7 runs (5 atoms, 5×5×5 k-mesh): from 6 s (bands at 127 k-points) to 14 s (bands at 320 k-points) on 4 vCPUs (Intel Xeon), summing to 71 s.", "BoltzTraP2, band interpolation and Boltzmann transport (5 atoms, 3 bands, 569 irreducible k-points): 24 s on 4 vCPUs (Intel Xeon).", "Together these used 6.3 vCPU-minutes."]}}